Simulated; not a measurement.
{"formula": "Sr2LaSbO6", "space_group": "R-3", "property": "lattice thermal conductivity", "of": {"temperature_K": 600}, "method": {"name": "the phonons' Boltzmann equation with three-phonon, four-phonon and isotope scattering, and wave-like tunnelling between branches, on forces from r²SCAN", "program": "The DFT code, phono3py 4.13 and FourPhonon 1.3, with our own scripts for the force constants", "known_error": "In our tests near 300 K, some in PBEsol, crystals that were too anharmonic for this method or had imaginary modes came out at 0.3 to 4 times the measured value."}, "notes": ["The crystal is taken as perfectly ordered, and any mixing of its elements on one kind of site, as in a solid solution, would usually lower the conductivity, and greatly if their masses differ widely.", "Wavevectors q are in the reciprocal axes of the conventional cell.", "The values leave out spin–orbit coupling.", "The remaining notes are on the crystal's structure and ground state.", "The gap in r²SCAN is typically 20 to 30% too narrow, by our tests."], "caution": "Some of these results are doubtful; see the notes after them.", "values": {"conductivity_W_per_m_K": null}, "structure": {"cell": {"a": 6.062, "c": 14.357}, "sites": [["Sr", "6c", 0, 0, 0.2623], ["La", "3a", 0, 0, 0], ["Sb", "3b", 0, 0, 0.5], ["O", "18f", 0.0404, 0.433, 0.2475]], "relaxed_in": "r²SCAN", "starting_structure": "a calculated one from the Open Quantum Materials Database"}, "ground_state": {"method": "r²SCAN", "program": "dft", "energy_above_hull_meV_per_atom": 12, "magnetic_order": "none"}, "notes_on_the_results": {"notes": ["The conductivity isn't settled, since at 600 K the calculated widths of its phonons are on average 17.2% of their frequencies, counting none as over 100%, and we trust this perturbation theory only up to 8%. Without four-phonon scattering, whose calculated rates are unsure once they are so high, the mean width would be 10.4%. The fitted force constants give no imaginary phonon.", "The solution itself came to 1.03 W/(m K), as a mean over directions. That and the figures below may be far off, and count as no values. In our tests, crystals that were too anharmonic mostly came out at 0.4 to 0.9 times their measured conductivities, but CuI at 4 times. The force constants were fitted to the forces in 142 randomly displaced supercells, with Born charges found by perturbation theory with r²SCAN.", "By direction, the solution came to 1.11 W/(m K) in the plane of a and b, and 0.87 along c.", "The heat capacity is 2.57 MJ/(m³ K). In displacements as large as classical thermal motion's, the cubic forces are 21% of the harmonic ones. The strongest bonds set that figure, which says little of a loosely held atom. Over all the modes, most of which carry little heat, the phonons' widths are on average 17.2% of their frequencies, and would be 10.4% without four-phonon scattering. Four-phonon collisions make 36% of the scattering of those that carry the heat.", "Half of the heat is carried by phonons below 98 cm⁻¹, and nine tenths below 427, in a spectrum that reaches 711 and whose widest gap runs from 447 to 500. Half is carried by free paths of over 0.66 nm, in modes that hold 4.5% of the heat capacity. Half is carried by phonons that are faster than 2.2 km/s, and half by those that live longer than 0.34 ps. These medians follow whichever modes still carry the heat, so more scattering can raise them.", "By frequency, in steps of 100 cm⁻¹ from zero, the shares of the heat are 51, 26, 5, 6, 4 and 7%, with 1% above 600. By branch, counted from the lowest at each wavevector, the first 6 carry 10, 16, 18, 3, 4 and 4%, and the other 24 together 45%.", "These are the 8 modes with the largest shares of the heat on this mesh of 1,215 wavevectors, each with its number of equivalent wavevectors, its frequency, speed and lifetime, and their joint share: branch 3 at q = (0, 0, 1/5), ×2, 26 cm⁻¹, 5.6 km/s, 11 ps, 4.9%; branch 3 at q = (1/9, 0, 0), ×6, 43 cm⁻¹, 5.9 km/s, 1.9 ps, 4.5%; branch 3 at q = (0, 1/9, 1/5), ×6, 50 cm⁻¹, 5.6 km/s, 1.9 ps, 3.2%; branch 2 at q = (1/9, 0, 0), ×6, 22 cm⁻¹, 3.3 km/s, 4.0 ps, 2.9%; branch 2 at q = (1/9, 0, 1/5), ×6, 29 cm⁻¹, 3.3 km/s, 3.9 ps, 2.3%; branch 3 at q = (1/9, 0, 1/5), ×6, 43 cm⁻¹, 4.7 km/s, 0.98 ps, 1.2%; branch 1 at q = (1/9, 0, 1/5), ×6, 28 cm⁻¹, 3.3 km/s, 2.0 ps, 1.2%; branch 1 at q = (1/9, 0, 0), ×6, 18 cm⁻¹, 2.5 km/s, 2.4 ps, 1.0%. The modes nearest Γ also stand for the longer waves that the mesh misses, so their shares, and those of the lowest frequencies, depend on the mesh. The four-phonon rates are sampled at random, so the lifetime and share of a mode that is scattered mostly that way can be far off.", "It would be 27% higher without four-phonon scattering, the same with one isotope of each element, and the same by relaxation times, which treat every collision as resisting the flow. Tunnelling between modes gives 61% of it, or 0.63 W/(m K), which is left out of the shares of the heat above. Our own correction for the longest sound waves, which phono3py's mesh samples poorly, gives 3% of the conductivity. In grains of 100 nm, whose walls scatter every phonon, it is 1.01 W/(m K), or 98% as much. That includes 0.63 W/(m K) of tunnelling, which was calculated again with the walls' scattering added to the modes' widths. Of the heat in those grains, tunnelling aside, half is carried below 103 cm⁻¹ and nine tenths below 433, and the lowest three branches carry 42%. With tunnelling, the conductivity within such a grain is 1.09 W/(m K) along a, 1.09 along b and 0.83 along c. Tunnelling isn't calculated again for the mean values without four-phonon scattering and with one isotope of each element, but is held at 0.63 W/(m K).", "By the fitted force constants, the lowest optical mode at Γ is 91 cm⁻¹, with 64% of its kinetic energy on O and 36% on Sr; and the lowest mode of the waves that double the cell, at q = (1/2, 0, 1/2), is 39 cm⁻¹, moving the atoms mostly perpendicular to c, with 45% of its kinetic energy on Sr, 30% on La and 25% on O. Under 40 cm⁻¹ the fit can be off by tens of cm⁻¹, and can hide a weak instability. A mode can be low because its atoms are heavy, so these shares needn't show which atom is held most loosely.", "At 600 K its phonons are strongly damped. Heat then also shifts their frequencies, which is left out, and can change the value by a third or more.", "A separate calculation of its harmonic spectrum, by frozen waves, found no imaginary mode at its own wavevectors.", "The remaining notes are on the crystal's structure and ground state.", "The crystal lies 12 meV per atom above another structure of this formula, one from the Materials Project in space group P2_1/c."]}, "run_times": {"this_property": ["Drawing of randomly displaced supercells: 2 s on 4 vCPUs (AMD EPYC).", "r²SCAN single point, 124 runs: from 6 s (30 atoms, 2×2×2 k-mesh) to 36 s (40 atoms, 2×2×2 k-mesh) on 4 vCPUs, summing to 33 min.", "r²SCAN single point, 22 runs (50 atoms): from 7 s to 13 s (both of those: 2×2×2 k-mesh) on 16 vCPUs, summing to 3.4 min.", "r²SCAN DFPT permittivity and Born charges with their ground state (10 atoms, 4×4×4 k-mesh, further k-points of its own for the field's response): 9 s on 16 vCPUs (AMD EPYC).", "phono3py and FourPhonon, phonon Boltzmann transport with three-phonon scattering and randomly sampled four-phonon processes, after a fit of force constants to given forces (10 atoms, 1,215 three-phonon q-points): 4.7 min on 16 vCPUs (AMD EPYC).", "Together these used 4.4 vCPU-hours."]}}